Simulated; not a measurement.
{"formula": "Mg2SiO4", "space_group": "Cmc2_1", "property": "large polarons", "method": {"name": "r²SCAN, by Fröhlich's model and Feynman's solution of it, from the band masses, the Born charges and the vibrations at Γ", "program": "dft", "known_error": "In our tests on six simple semiconductors and halides, the electrons' coupling lay within 20% of the value that follows from measurements in five (listed by Devreese, arXiv:cond-mat/0004497) and was half of it in CuCl (whose measured phonon we took from memory), and holes, edges of d or f bands and compounds of Pb, Bi or Po weren't tested."}, "notes": ["Masses are in electron masses, at the polar phonons' energy from each band edge, and α is the Fröhlich coupling. The model leaves out short-range forces, which can trap a carrier whatever its α.", "Here k is in the reciprocal vectors of the cell that is given.", "The remaining notes are on the crystal's structure and ground state.", "The gap in r²SCAN is typically 20 to 30% too narrow, by our tests."], "structure": {"cell": {"a": 2.765, "b": 9.376, "c": 9.366}, "sites": [["Mg", "4a", 0, 0.1091, 0], ["Mg", "4a", 0, 0.3613, 0.169], ["Si", "4a", 0, 0.373, 0.8143], ["O", "4a", 0, 0.0061, 0.253], ["O", "4a", 0, 0.2477, 0.361], ["O", "4a", 0, 0.2946, 0.642], ["O", "4a", 0, 0.4548, 0.9776]], "relaxed_in": "r²SCAN", "starting_structure": "a calculated one from the Materials Project"}, "values": {"electron_frohlich_coupling": 2.05, "electron_polaron_binding_meV": 183, "electron_polaron_mass_m_e": 0.59, "hole_frohlich_coupling": null, "hole_polaron_binding_meV": null, "hole_polaron_mass_m_e": null, "mean_longitudinal_polar_phonon_meV": 87}, "ground_state": {"method": "r²SCAN", "program": "dft", "energy_above_hull_meV_per_atom": 208, "magnetic_order": "none"}, "notes_on_the_results": {"notes": ["ε∞ is 3.08 and ε₀ is 15.1, and 1/ε∞ − 1/ε₀, as a mean over directions, is 0.256. The longitudinal polar modes that screen most lie between 55 and 114 meV.", "Electrons, at Γ: the conductivity mass is 0.40, and α uses ⟨√m⟩² = 0.39. Summed over the polar modes, α is 2.05, and with a mean phonon of 87 meV the length √(ħ/2mω) is 10.6 Å. The polaron is bound by 183 meV, and its mass is 0.59.", "Holes, at Γ: the conductivity mass is 2.4, and α uses ⟨√m⟩² = 3.1. Summed over the polar modes, α is 5.86, and with a mean phonon of 85 meV the length √(ħ/2mω) is 3.8 Å. The polaron is bound by 555 meV, and its mass is 37. With the band's anisotropy, the coupling adds to the polaron's mass, to first order, as α = 9.33 would in a round band. By direction and band, the masses run from about 0.55 to 14 or more, so one mass stands for them only roughly. The polaron's binding and mass are unsure, since so strongly coupled a carrier may well trap itself and hop, which a large polaron's model doesn't describe. The conductivity mass and the polaron's mass are unsure, since they depend on how the band is interpolated and averaged between the calculated directions. None of these numbers for the holes counts as a value, since in r²SCAN another valley at a point near k = (0.16, 0, 0), or a flat stretch of the band, lies within 0.05 eV of their edge, and the model leaves that out.", "Each band within 0.12 eV of an edge is calculated out to 0.4 Å⁻¹ from it, and interpolated smoothly between the calculated directions. The conductivity mass is from the carriers' mean squared speed in those bands, by Boltzmann's weights. Their kT is set to two fifths of the phonons' energy, so that a parabolic band's current would be carried at that energy.", "For the coupling and the range of masses, a band is taken as a parabola in each direction, which understates α and the polaron's mass where it flattens further out. Where it doesn't reach the phonons' energy, the parabola is fitted where it comes nearest to that, and is rough. In the coupling, a split-off band counts by its Boltzmann factor at 300 K, or is left out if it's over 0.04 eV away and flat in some direction. A polaron's mass is the conductivity mass times the factor that Feynman's whole solution gives for the ellipsoid that best fits its band.", "The remaining notes are on the crystal's structure and ground state.", "The crystal lies 208 meV per atom above another structure of this formula, a measured one (COD 9014297) in space group Pnma."]}, "run_times": {"this_property": ["r²SCAN DFPT Γ-point phonons, permittivity and Born charges with their ground state (14 atoms, 80 k-points, further k-points of its own for the field's response): 29 s on 16 vCPUs (AMD EPYC).", "r²SCAN single point with band energies, 4 runs (14 atoms, 80 k-points): from 9 s (bands at 7 k-points) to 19 s (bands at 56 k-points) on 4 vCPUs (AMD EPYC), summing to 49 s.", "Together these used 11 vCPU-minutes."]}}